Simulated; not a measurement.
{"formula": "VPd5", "space_group": "Cmmm", "property": "electric field gradients and quadrupole couplings", "method": {"name": "r²SCAN", "program": "our DFT code", "known_error": "In our tests on 74 crystals, none a known magnet or with a U, 83 quadrupole couplings lay typically 10% from the measured ones, but small ones can be far off, and in four salts with nearly degenerate d orbitals Fe's Mössbauer splittings were mostly 1.6 to 3 times too large."}, "notes": ["The gradients are for atoms at rest. Vzz is the tensor's principal value of largest size. A coupling is the size of eQVzz/h, for the isotope's tabulated quadrupole moment Q (Stone, IAEA, INDC(NDS)-0833, 2021). A site's number counts its element's sites in the structure's order.", "The gradients are those of the magnetic state, whose order, uneven filling of the orbitals or slight distortion can give a site a gradient or an asymmetry that the structure's symmetry forbids. Where it makes a site's atoms differ, the largest is given. An NQR line leaves out the hyperfine field of that order, which would split it.", "The remaining notes are on the crystal's structure and ground state.", "r²SCAN can give a metal moments that are too large, or that the real one lacks, and can choose the wrong order."], "caution": "Some of these results are doubtful; see the notes after them.", "values": {"sites": {"V": {"Vzz_1e21_V_per_m2": 2.2, "asymmetry": 0.41, "Vzz_axis": "along c", "isotope": "51V", "quadrupole_coupling_size_MHz": 2.77, "highest_NQR_line_MHz": 0.584}, "Pd1": {"Vzz_1e21_V_per_m2": -7.46, "asymmetry": 0.24, "isotope": "105Pd", "quadrupole_coupling_size_MHz": 119, "highest_NQR_line_MHz": 35.3}, "Pd2": {"Vzz_1e21_V_per_m2": -3.81, "asymmetry": 0.09, "isotope": "105Pd", "quadrupole_coupling_size_MHz": 60.8, "highest_NQR_line_MHz": 18.2}, "Pd3": {"Vzz_1e21_V_per_m2": -3.76, "asymmetry": 0.0, "isotope": "105Pd", "quadrupole_coupling_size_MHz": 60.0, "highest_NQR_line_MHz": 18.0}}}, "structure": {"cell": {"a": 3.878, "b": 11.662, "c": 3.89}, "sites": [["V", "2a", 0, 0, 0], ["Pd", "2c", 0.5, 0, 0.5], ["Pd", "4i", 0, 0.3388, 0], ["Pd", "4j", 0, 0.1638, 0.5]], "relaxed_in": "r²SCAN", "starting_structure": "a calculated one, made by putting other elements into a structure from the Materials Project or the Crystallography Open Database and relaxing it with the learned potential PET-OMat"}, "ground_state": {"method": "r²SCAN", "program": "our DFT code", "energy_above_hull_meV_per_atom": 0, "magnetic_order": "antiferromagnetic"}, "notes_on_the_results": {"notes": ["By Löwdin's projections, V's d orbitals hold 3.65 electrons, and dxy + dx²−y² − (dxz + dyz)/2 − dz² is +0.12, with z along the axis of Vzz. These counts move charge from anions to cations, so they compare only between sites with like neighbours, and to about 0.03 electron. A positive imbalance makes Vzz more positive, but uneven p orbitals, which aren't counted, often outweigh it.", "The gradient at Pd1, Pd2 and Pd3 is what is left of large parts that cancel. In our repeats of gradients over 0.3 × 10²¹ V/m² that passed our other checks, our DFT code's and VASP's sizes differed by over a quarter at 3 of 36 sites of Pd and 12 of 55 of Pt.", "At Pd1, Pd2 and Pd3, a coarser mesh of k-points may change the gradient by up to a quarter, or by 0.04 × 10²¹ V/m² where it is small."]}, "run_times": {"this_property": ["Our DFT code, r²SCAN single point with electric field gradients, 2 runs (12 atoms, spin-polarised): 80 s (486 k-points) and 2.7 min (1,152 k-points) on 16 vCPUs (AMD EPYC).", "Our DFT code, r²SCAN single point (12 atoms, 486 k-points, spin-polarised): 94 s on 16 vCPUs (AMD EPYC).", "Together these used 90 vCPU-minutes."]}}